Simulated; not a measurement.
{"formula": "ScPdIn", "space_group": "P-62m", "property": "electric field gradients and quadrupole couplings", "method": {"name": "r²SCAN", "program": "our DFT code", "known_error": "In our tests on 74 crystals, 83 quadrupole couplings of various elements lay typically 10% from the measured ones, and within 25% four times in five, though small ones can be far off."}, "notes": ["The gradients are for atoms at rest. Vzz is the tensor's principal value of largest size. A coupling is the size of eQVzz/h, for the isotope's tabulated quadrupole moment Q (Stone, IAEA, INDC(NDS)-0833, 2021). A site's number counts its element's sites in the structure's order.", "Spin–orbit coupling is left out, which can move the gradients at and beside In. In our tests it moved some heavy elements' by next to nothing, and Bi's in Bi₂Se₃ by over half."], "caution": "Some of these results are doubtful; see the notes after them.", "structure": {"cell": {"a": 7.644, "c": 3.443}, "sites": [["Sc", "3f", 0.3978, 0, 0], ["Pd", "1a", 0, 0, 0], ["Pd", "2d", "1/3", "2/3", 0.5], ["In", "3g", 0.7254, 0, 0.5]], "relaxed_in": "r²SCAN", "starting_structure": "a calculated one from the Alexandria database"}, "values": {"sites": {"Sc": {"Vzz_1e21_V_per_m2": 1.28, "asymmetry": 0.6, "isotope": "45Sc", "quadrupole_coupling_size_MHz": 6.81, "highest_NQR_line_MHz": 1.41}, "Pd1": {"Vzz_1e21_V_per_m2": 4.66, "asymmetry": 0.0, "isotope": "105Pd", "quadrupole_coupling_size_MHz": 74.3, "highest_NQR_line_MHz": 22.3}, "Pd2": {"Vzz_1e21_V_per_m2": 15.3, "asymmetry": 0.0, "isotope": "105Pd", "quadrupole_coupling_size_MHz": 245, "highest_NQR_line_MHz": 73.5}, "In": {"Vzz_1e21_V_per_m2": 8.77, "asymmetry": 0.62, "Vzz_axis": "along c", "isotope": "115In", "quadrupole_coupling_size_MHz": 164, "highest_NQR_line_MHz": 26.4}}}, "ground_state": {"method": "r²SCAN", "program": "our DFT code", "energy_above_hull_meV_per_atom": 0, "magnetic_order": "none"}, "notes_on_the_results": {"notes": ["By Löwdin's projections, In's p orbital along the axis of Vzz holds 0.77 electrons, and the two across it 0.91 each on average. These counts move charge from anions to cations, so they compare only between sites with like neighbours, and to about 0.03 electron. In our tests an imbalance of under 0.2 electron followed the gradient poorly.", "The gradient at Pd1 and Pd2 is what is left of large parts that cancel. In our repeats of gradients over 0.3 × 10²¹ V/m² that passed our other checks, our DFT code's and VASP's sizes differed by over a quarter at 3 of 36 sites of Pd and 12 of 55 of Pt.", "At Sc, Pd1 and Pd2, a coarser mesh of k-points may change the gradient by up to a quarter, or by 0.04 × 10²¹ V/m² where it is small.", "The remaining notes are on the crystal's structure and ground state.", "Learned potentials relaxed some other structures of this formula and put them higher, and DFT didn't calculate them, so one may still be lower."]}, "run_times": {"this_property": ["Our DFT code, r²SCAN single point with electric field gradients (9 atoms, 2,904 k-points): 25 s on 16 vCPUs (AMD EPYC).", "Our DFT code, r²SCAN single point with electric field gradients (9 atoms, 1,539 k-points): 44 s on 4 vCPUs (AMD EPYC).", "Our DFT code, r²SCAN single point (9 atoms, 735 k-points): 38 s on 4 vCPUs (AMD EPYC).", "Together these used 12 vCPU-minutes."]}}